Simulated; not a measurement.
{"title": "The resistivity that dilute Cl adds to Al4Ca", "method": "Plane-wave PAW DFT in our DFT code, at 570 eV with a Fermi–Dirac smearing of 0.1 eV. In a small cell of 80 sites, r²SCAN relaxed each defect from one or more shaken starts with no symmetry, and the lowest end was searched for lower electronic and magnetic states in each functional but LAK, which is run without spin, and only where r²SCAN finds no moment. A moment that gains under 0.01 eV is dropped. That form, and up to two within 0.2 eV of it, were then relaxed with their symmetry held in a large cell of 180 sites at the crystal's own lattice, which chose between them. The resistivity is that of a lone defect in the infinite metal, to all orders in the large cell's self-consistent potential (on 3×3×3 k-points), and is averaged over its equivalent sites and orientations. One at.% is one defect for each 100 of the crystal's atoms. At the Ca site, a separate search in that small cell began with the guest in holes beside the empty site, or in the place of an unlike neighbour that had moved onto it. A few of its lowest new ends were further starts, and were ranked in the large cell too. One is taken if it's lower by about 0.02 eV or more. PBEsol, RPBE and LAK take the same structure, scaled to their own volume of the crystal. It's the cold, dilute limit, with no phonons, clusters or Kondo effect, and with no spin–orbit coupling unless that is named.", "our tests": "In our r²SCAN tests on about ten symmetric defects in six good metals, a denser mesh or a smearing of 0.04 eV changed the resistivity by at most 2%, and a cell of half the size by at most 4% (or 5% for one very weak scatterer). On 28 impurities' places, about twice as many fresh starts of the same kinds found nothing lower by more than about 0.01 eV, but other kinds of start often did. The functionals' spread is no bound on the error. Every guest between the sites also had a separate search, which began with it in a host atom's place. That found a lower form for about one in twelve, all in compounds, and their records give that form or tell of it. About half of all the guests between the sites also had a wider search in VASP, which led to a form lower than ours for about 4% of them, so some of the rest probably have one too. Where H, B, C, N, O, F, P, S, Cl or Ar stands for a host atom, it was also searched from farther off that site. That found a lower form or pair at about one site in five, as their records say. Other guests had that search only in a few roomy hosts. About 600 of the searched sites also had a wider search in VASP, which led to a still lower form or pair at about 4% of them, so some of the rest probably have one too.", "lab check": "This method passed its lab check on elemental metals. The main method differed from the measured residual resistivities of 67 solutes and vacancies, in 12 elemental metals, by 30% on average, where our limit for passing is 35%. The 6 vacancies were off by a factor of 1.6 on average (5 too high), and the 12 solutes in cobalt by a factor of 1.6 on average (11 too low). The worst was a magnetic solute, too low by a factor of 4.9 in r²SCAN, but within a quarter in three other functionals. The main method differed from 6 less certain values, among them Ru's only two, by a factor of 2.3 on average. We found no measurement for Rh, Ir or a compound.", "host": {"formula": "Al4Ca", "structure": "space group I4/mmm", "space group": "I4/mmm (139)", "a, b and c in r²SCAN, Å": [4.331, 4.331, 11.203]}, "defects": [{"defect": "Cl between the sites", "the added resistivity in the dilute limit, in µΩ·cm per at.%, as a mean over directions": {"r²SCAN": 38.7, "PBEsol": 34.4, "RPBE": 37.2, "LAK": 40.5}, "the methods' range, as % of their mean": 16, "that resistivity along each axis, in r²SCAN": {"a": 24.5, "c": 67.0}, "that resistivity from the small cell, in r²SCAN": {"relaxed": 39.8}, "the relaxed defect, in r²SCAN": {"nearest atoms' distances from it, Å (and those of their sites in the perfect crystal)": ["1 Al at 2.29 (1.72)", "1 Al at 2.37 (1.87)", "2 Ca at 2.74 (2.45)", "1 Al at 2.84 (2.47)"], "largest move of a host atom, Å": 0.7, "swelling of the crystal at a fixed number of sites, Å³, from the stress": 29.8}, "search": {"starts": 4, "of which ended in this form": 3, "next lowest ends, in r²SCAN": [{"eV higher, in the small cell": 0.84, "nearest atoms": {"Ca": 1, "Al": 4}, "shortest distance, Å": 2.41}]}, "doubts": ["Some of these results are doubtful; see the notes after them."], "notes_on_the_results": {"doubts": ["A host atom has moved 0.70 Å from its site, so the name says only how the defect began, and the method is less reliable for it.", "Even the large cell's outer half moves by 0.03 Å (rms), where under 0.01 is usual, so the defect's resistivity and energy may depend on the cell."]}}, {"defect": "Cl on the Ca site", "the added resistivity in the dilute limit, in µΩ·cm per at.%, as a mean over directions": {"r²SCAN": 10.3, "PBEsol": 8.67, "RPBE": 9.29, "LAK": 11.0}, "the methods' range, as % of their mean": 24, "that resistivity along each axis, in r²SCAN": {"a": 5.4, "c": 20.1}, "that resistivity from the small cell, in r²SCAN": {"relaxed": 11.3, "with the host's atoms left on their sites": 12.0}, "the relaxed defect, in r²SCAN": {"nearest atoms' distances from it, Å (and those of their sites in the perfect crystal)": ["8 Al at 3.24 (3.32)", "8 Al at 3.58 (3.54)"], "largest move of a host atom, Å": 0.09, "swelling of the crystal at a fixed number of sites, Å³, from the stress": 1.7}, "search": {"starts": 3, "of which ended in this form": 2, "next lowest ends, in r²SCAN": [{"eV higher, in the large cell": 0.0, "nearest atoms": {"Al": 1}, "shortest distance, Å": 2.42}]}, "doubts": ["Some of these results are doubtful; see the notes after them."], "notes_on_the_results": {"doubts": ["Another form lies within 0.04 eV, and may be the real one."]}}, {"defect": "Cl bound to a vacancy on the Al site 4d", "the added resistivity in the dilute limit, in µΩ·cm per at.%, as a mean over directions": {"r²SCAN": 43.5, "PBEsol": 36.7, "RPBE": 39.9, "LAK": 45.2}, "the methods' range, as % of their mean": 21, "that resistivity along each axis, in r²SCAN": {"a": 26.7, "c": 77.2}, "that resistivity from the small cell, in r²SCAN": {"relaxed": 43.1, "with the host's atoms left on their sites": 39.8}, "the relaxed defect, in r²SCAN": {"nearest atoms' distances from it, Å (and those of their sites in the perfect crystal)": ["2 Al at 2.43 (2.17)", "2 Ca at 2.73 (2.53)"], "largest move of a host atom, Å": 0.41, "distance from the site's middle, Å": 1.5, "swelling of the crystal at a fixed number of sites, Å³, from the stress": 8.3}, "search": {"starts": 2, "of which ended in this form": 2}}, {"defect": "Cl bound to a vacancy on the Al site 4e", "the added resistivity in the dilute limit, in µΩ·cm per at.%, as a mean over directions": {"r²SCAN": 30.5, "PBEsol": 25.1, "RPBE": 27.8, "LAK": 31.8}, "the methods' range, as % of their mean": 23, "that resistivity along each axis, in r²SCAN": {"a": 14.7, "c": 62.0}, "that resistivity from the small cell, in r²SCAN": {"relaxed": 29.5, "with the host's atoms left on their sites": 28.8}, "the relaxed defect, in r²SCAN": {"nearest atoms' distances from it, Å (and those of their sites in the perfect crystal)": ["1 Al at 2.23 (1.46)"], "largest move of a host atom, Å": 0.77, "distance from the site's middle, Å": 1.08, "swelling of the crystal at a fixed number of sites, Å³, from the stress": 10.1}, "search": {"starts": 2, "of which ended in this form": 2}, "doubts": ["Some of these results are doubtful; see the notes after them."], "notes_on_the_results": {"doubts": ["A host atom has moved 0.77 Å from its site, so the name says only how the defect began, and the method is less reliable for it."]}}], "where it sits": {"about": "Each place's energy over the lowest one's, in eV, with any host atom that it replaces returned to the crystal. Vibrations are left out, and this doesn't say how much dissolves. The energies depend on the host's chemical potentials, and are given at the two outer bounds, where one of its own point defects costs nothing. A compound that forms a second phase first can stop an eV or more short of either. A functional is left out if those defects lack it, or if in it they would form by themselves. A place that is lowest at both bounds is lowest at any composition, and otherwise these don't settle it.", "at the bound that is rich in Al": {"between the sites": {"r²SCAN": 1.38, "PBEsol": 1.24, "RPBE": 1.26}, "on the Ca site": {"r²SCAN": 0.0, "PBEsol": 0.0, "RPBE": 0.0}, "bound to a vacancy on the Al site 4d": {"r²SCAN": 0.98, "PBEsol": 0.87, "RPBE": 0.88}, "bound to a vacancy on the Al site 4e": {"r²SCAN": 0.67, "PBEsol": 0.74, "RPBE": 0.61}}, "at the bound that is rich in Ca": {"between the sites": {"r²SCAN": 1.43, "PBEsol": 1.02, "RPBE": 1.3}, "on the Ca site": {"r²SCAN": 2.93, "PBEsol": 1.86, "RPBE": 2.59}, "bound to a vacancy on the Al site 4d": {"r²SCAN": 0.31, "PBEsol": 0.13, "RPBE": 0.27}, "bound to a vacancy on the Al site 4e": {"r²SCAN": 0.0, "PBEsol": 0.0, "RPBE": 0.0}}, "halfway between those": {"between the sites": {"r²SCAN": 1.07, "PBEsol": 0.76, "RPBE": 0.98}, "on the Ca site": {"r²SCAN": 1.13, "PBEsol": 0.56, "RPBE": 0.99}, "bound to a vacancy on the Al site 4d": {"r²SCAN": 0.31, "PBEsol": 0.13, "RPBE": 0.27}, "bound to a vacancy on the Al site 4e": {"r²SCAN": 0.0, "PBEsol": 0.0, "RPBE": 0.0}}}, "series": ["The resistivity of Cl between the sites in conductors for wiring", "The resistivity of foreign atoms between the sites of Al4Ca", "The resistivity of Cl in place of an atom in conductors for wiring", "The resistivity of foreign atoms on the Ca site of Al4Ca", "The resistivity of foreign atoms on the Al site 4d of Al4Ca", "The resistivity of foreign atoms on the Al site 4e of Al4Ca"], "structures, in r²SCAN": {"crystal": {"primitive vectors, Å": [[-4.331, 0.0, 0.0], [0.0, 4.331, 0.0], [2.1655, -2.1655, -5.6017]], "atoms, Å": ["Ca 0 0 0", "Al -2.1655 0 -2.8009", "Al -2.1655 2.1655 -1.2737", "Al 0 0 -4.3281", "Al 0 2.1655 -2.8009"], "supercell, in primitive vectors": [[2, -1, -2], [-1, 2, -2], [1, 4, 2]]}, "Cl between the sites": {"place in the crystal, Å": [0.304, 2.165, -1.106], "nearest atoms, from there": ["Cl 0 0 0", "Al -0.853 0 -2.122", "Al 2.362 0 -0.16", "Ca -0.339 -2.355 1.353", "Ca -0.339 2.355 1.353", "Al -2.834 0 -0.242", "Al 2.049 0 2.418", "Al -2.516 0 2.343", "Al 2.049 2.182 -1.713", "Al 2.049 -2.182 -1.713", "Al -2.496 -2.193 -1.718", "Al -2.496 2.193 -1.718", "Al -0.265 0 3.83", "Al -0.197 -2.233 -3.185", "Al -0.197 2.233 -3.185", "Al 4.219 0 -1.921", "Al -0.34 4.357 -1.648", "Al -0.34 -4.357 -1.648", "Al 1.838 4.324 -0.152", "Al 1.838 -4.324 -0.152", "Ca 4.074 2.252 1.176", "Ca 4.074 -2.252 1.176", "Ca 1.893 0 -4.414", "Al 1.906 -2.181 3.918", "Al 1.906 2.181 3.918", "Al -2.517 4.338 -0.142", "Al -2.517 -4.338 -0.142"]}, "Cl on the Ca site": {"place in the crystal, Å": [0.0, 0.0, 0.0], "nearest atoms, from there": ["Cl 0 0 0", "Al -2.105 2.105 -1.273", "Al -2.105 -2.105 -1.273", "Al -2.105 -2.105 1.273", "Al -2.105 2.105 1.273", "Al 2.105 -2.105 1.273", "Al 2.105 -2.105 -1.273", "Al 2.105 2.105 1.273", "Al 2.105 2.105 -1.273", "Al -2.162 0 -2.85", "Al 0 2.162 -2.85", "Al 0 -2.162 -2.85", "Al -2.162 0 2.85", "Al 0 -2.162 2.85", "Al 2.162 0 2.85", "Al 0 2.162 2.85", "Al 2.162 0 -2.85", "Ca 0 4.319 0", "Ca -4.319 0 0", "Ca 0 -4.319 0", "Ca 4.319 0 0", "Al 0 0 -4.378", "Al 0 0 4.378"]}, "Cl bound to a vacancy on the Al site 4d": {"place in the crystal, Å": [-2.165, 0.0, -2.801], "nearest atoms, from there": ["Cl 0 0 1.497", "Al 1.776 0 -1.386", "Al -1.776 0 -1.386", "Al 0 2.427 1.492", "Al 0 -2.427 1.492", "Al 2.175 2.268 -0.046", "Al -2.175 -2.268 -0.046", "Al -2.175 2.268 -0.046", "Al 2.175 -2.268 -0.046", "Ca 0 -2.268 -2.803", "Ca 0 2.268 -2.803", "Ca 2.274 0 3.004", "Ca -2.274 0 3.004", "Al -4.183 0 -0.045", "Al 4.183 0 -0.045", "Al 0 4.47 -0.126", "Al 0 -4.47 -0.126", "Al -2.129 0 -3.965", "Al 2.129 0 -3.965", "Al 0 -2.263 4.079", "Al 0 2.263 4.079", "Al -4.318 -2.142 1.528", "Al -4.318 2.142 1.528", "Al 4.318 -2.142 1.528", "Al 4.318 2.142 1.528"]}, "Cl bound to a vacancy on the Al site 4e": {"place in the crystal, Å": [-2.165, 2.165, -1.274], "nearest atoms, from there": ["Cl 0 0 1.084", "Al 0 -2.052 -1.587", "Al 2.052 0 -1.587", "Al 0 2.052 -1.587", "Al -2.052 0 -1.587", "Ca 2.122 -2.122 1.332", "Ca 2.122 2.122 1.332", "Ca -2.122 -2.122 1.332", "Ca -2.122 2.122 1.332", "Al 0 0 3.312", "Al 0 4.193 -0.03", "Al -4.193 0 -0.03", "Al 0 -4.193 -0.03", "Al 4.193 0 -0.03", "Al 2.155 -2.155 -3.104", "Al 2.155 2.155 -3.104", "Al -2.155 -2.155 -3.104", "Al -2.155 2.155 -3.104", "Ca 0 0 -4.362", "Al 0 -2.392 4.238", "Al -2.392 0 4.238", "Al 0 2.392 4.238", "Al 2.392 0 4.238", "Al 0 4.348 2.521", "Al -4.348 0 2.521", "Al 0 -4.348 2.521", "Al 4.348 0 2.521"]}}, "run_times": ["r²SCAN relaxation of the perfect crystal in our DFT code (5 atoms): 16 s on 8 vCPUs (Intel Xeon).", "r²SCAN relaxations from several starts, without symmetry, in our DFT code, 5 runs (80 to 81 atoms): 233 to 1,237 s each on 16 vCPUs (AMD EPYC, Intel Xeon, Intel Xeon 6975P-C, Intel Xeon Platinum 8488C).", "r²SCAN search for lower electronic states in our DFT code, 4 runs (80 to 81 atoms): 130 to 297 s each on 16 vCPUs (AMD EPYC, AMD EPYC 9755, AMD EPYC 9R45, Intel Xeon Platinum 8488C).", "PBEsol stresses of the perfect crystal, for its volume, in our DFT code (5 atoms): 29 s on 8 vCPUs (AMD EPYC).", "PBEsol search for lower electronic states in our DFT code, 4 runs (80 to 81 atoms): 91 to 563 s each on 16 vCPUs (AMD EPYC 9755, Intel Xeon).", "RPBE stresses of the perfect crystal, for its volume, in our DFT code (5 atoms): 29 s on 8 vCPUs (AMD EPYC).", "RPBE search for lower electronic states in our DFT code, 4 runs (80 to 81 atoms): 102 to 188 s each on 16 vCPUs (AMD EPYC, Intel Xeon, Intel Xeon 6975P-C).", "r²SCAN relaxation in our DFT code, 5 runs (180 to 181 atoms): 175 to 372 s each on 16 vCPUs (AMD EPYC, AMD EPYC 9755, Intel Xeon, Intel Xeon 6975P-C).", "r²SCAN residual resistivity in our DFT code, 11 runs (80 to 181 atoms): 63 to 726 s each on 16 vCPUs (AMD EPYC, AMD EPYC 9755, Intel Xeon, Intel Xeon 6975P-C).", "PBEsol residual resistivity in our DFT code, 4 runs (180 to 181 atoms): 127 to 575 s each on 16 vCPUs (AMD EPYC, Intel Xeon, Intel Xeon 6975P-C, Intel Xeon Platinum 8488C).", "RPBE residual resistivity in our DFT code, 4 runs (180 to 181 atoms): 142 to 311 s each on 16 vCPUs (AMD EPYC, Intel Xeon, Intel Xeon 6975P-C).", "LAK stresses of the perfect crystal, for its volume, in our DFT code (5 atoms): 31 s on 8 vCPUs (AMD EPYC).", "LAK residual resistivity in our DFT code, 4 runs (180 to 181 atoms): 257 to 521 s each on 16 vCPUs (AMD EPYC 9755, AMD EPYC 9R45, Intel Xeon).", "r²SCAN single point on the perfect supercell in our DFT code, 2 runs (80 to 180 atoms): 20 to 35 s each on 16 vCPUs (AMD EPYC).", "PBEsol single point on the perfect supercell in our DFT code (180 atoms): 28 s on 16 vCPUs (AMD EPYC).", "RPBE single point on the perfect supercell in our DFT code (180 atoms): 30 s on 16 vCPUs (AMD EPYC).", "r²SCAN stresses of the perfect crystal, for its volume, in our DFT code (5 atoms): 29 s on 8 vCPUs (AMD EPYC)."]}